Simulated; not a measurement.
{"formula": "Tl3ScPu2Se6", "space_group": "C2/m", "property": "orbital make-up of the electronic states", "method": {"name": "r²SCAN+rVV10, with Löwdin's projections of the states", "program": "our DFT code", "known_error": "In our tests on 61 crystals, our DFT code and VASP agreed within 0.05 eV on a centre and 1 point on a share nine times in ten, but another choice of orbitals often changes a share by 10 to 60% of itself, and typically moves a centre by 0.1 eV, or by 0.3 for an early metal's d and 0.7 for a metal's p."}, "notes": ["Our DFT code projects the states on free atoms' orbitals, made orthogonal by Löwdin's method, and our own script averages over energy, so counts and shares are approximate.", "A shell's centre is the mean energy of the middle 80% of its filled states, over all its element's atoms, and its marks are the means around their 10% and 90% points. Its count includes its share of the bonds, so a formally empty shell has one too.", "Energies are from the valence-band top, and states are counted down to −12 eV, or −17 for Tl 6s, Tl 6p, Sc 3d, Pu 6d and Se 4p. A shell may have gaps between its marks, so its centre is a mean and needn't be a level. Weight in a distant band can pull a mark far out, and the centre too.", "In reality the 5f states of Pu are much changed by spin–orbit coupling and by correlation, which are left out, so their figures are only a rough guide.", "The shares of the highest filled and the lowest empty state are means over any states that are degenerate with them. Those within 0.3 eV can differ, since a flatter band nearby can outweigh that state.", "The rest of the states lies in shells that aren't named, such as most elements' outer s, or in no orbital, as between the atoms. Most metals' empty p shells aren't projected on, so their neighbours' counts and shares take in part of that weight.", "The d shells of Sc and Pu are wide enough to take in part of the neighbours' states, so their weight in the filled states can be too high.", "These states are calculated without spin–orbit coupling, which would split Se 4p and Tl 6p.", "The remaining notes are on the crystal's structure and ground state.", "A partly filled 5f shell has several states in r²SCAN, and a calculation can end in one that is up to 0.1 eV per atom above the lowest, with another gap and another ranking of the magnetic orders.", "r²SCAN puts the filled 5f levels of plutonium too high and the empty ones too low, so the real gap may be much wider than r²SCAN's.", "With spin–orbit coupling a gap in r²SCAN+rVV10 is usually too narrow, so it needn't be nearer the real one than the gap without.", "r²SCAN+rVV10 can choose the wrong magnetic order, or give one to a crystal that really has none."], "caution": "The crystal's structure or ground state is in some doubt; see the notes after the results.", "values": {"filled_shells": {"Tl 6s": {"electrons_per_atom": 1.9, "centre_eV": -4.79, "lower_mark_eV": -6.3, "upper_mark_eV": -1.4}, "Tl 6p": {"electrons_per_atom": 0.9, "centre_eV": null, "lower_mark_eV": null, "upper_mark_eV": -1.9}, "Sc 3d": {"electrons_per_atom": 1.6, "centre_eV": null, "lower_mark_eV": null, "upper_mark_eV": -1.3}, "Pu 6d": {"electrons_per_atom": 2.0, "centre_eV": null, "lower_mark_eV": null, "upper_mark_eV": -1.6}, "Pu 5f": {"electrons_per_atom": 5.3, "centre_eV": -0.59, "lower_mark_eV": -1.9, "upper_mark_eV": 0.0}, "Se 4p": {"electrons_per_atom": 4.5, "centre_eV": -2.54, "lower_mark_eV": -4.3, "upper_mark_eV": -1.3}}, "shares_within_0.3_eV_of_the_valence_band_top_percent": {"Pu 5f": 90, "Se 4p": 7, "Pu 6d": 1, "Sc 3d": 1, "Tl 6p": 1, "the rest": 1}, "shares_within_0.3_eV_of_the_conduction_band_bottom_percent": {"Pu 5f": 85, "Se 4p": 6, "Sc 3d": 3, "Tl 6p": 3, "Pu 6d": 2, "the rest": 1}, "shares_of_the_highest_filled_state_percent": {"Pu 5f": 92, "Se 4p": 6, "the rest": 1}, "shares_of_the_lowest_empty_state_percent": {"Pu 5f": 88, "Tl 6p": 5, "Se 4p": 4, "Pu 6d": 1, "the rest": 1}}, "structure": {"cell": {"a": 7.204, "b": 12.441, "c": 7.981, "beta": 107.4}, "sites": [["Tl", "2a", 0, 0, 0], ["Tl", "4g", 0, 0.329, 0], ["Sc", "2d", 0, 0.5, 0.5], ["Pu", "4h", 0, 0.1661, 0.5], ["Se", "4i", 0.2534, 0, 0.7077], ["Se", "8j", 0.2253, 0.3422, 0.7024]], "relaxed_in": "r²SCAN+rVV10", "starting_structure": "a calculated one from the Alexandria database"}, "ground_state": {"method": "r²SCAN+rVV10", "program": "our DFT code", "energy_above_hull_meV_per_atom": 6, "magnetic_order": "antiferromagnetic"}, "notes_on_the_results": {"notes": ["Part of Tl 6p lies far down, among the s bands, which pull its lower mark down to −12.7 eV, and can pull its centre too, which comes out at −4.51 eV, so neither is given as a value.", "Part of Sc 3d lies far down, among the s bands, which pull its lower mark down to −7.8 eV, and can pull its centre too, which comes out at −2.58 eV, so neither is given as a value.", "Part of Pu 6d lies far down, among the s bands, which pull its lower mark down to −12.8 eV, and can pull its centre too, which comes out at −4.58 eV, so neither is given as a value.", "The remaining notes are on the crystal's structure and ground state.", "The ground state's moments on plutonium are the spins alone, without the orbital moments that spin–orbit coupling brings. The real moments on plutonium, and their order, may be quite different, or they may vanish.", "In its magnetic order, a distortion shifts atoms by up to 0.02 Å, which is averaged out in the structure that is given.", "The ground state's band edges weren't searched for again with spin–orbit coupling, so its gap with that may be too wide."]}, "run_times": {"this_property": ["Our DFT code, r²SCAN+rVV10 single point with density of states (48 atoms, 3×3×3 k-mesh, 144-point k-mesh for the density of states, spin-polarised): 17 min on 32 vCPUs (AMD EPYC)."]}}